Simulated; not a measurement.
{"formula": "Cr2SiO4", "space_group": "Fddd", "property": "relaxed structure and ground state", "method": {"name": "r²SCAN+D3", "program": "dft", "in_general": "The crystal is relaxed with density functional theory in a plane-wave PAW code, using r²SCAN+D3, with spin. That is r²SCAN, a meta-GGA functional, with the D3(BJ) correction for dispersion forces. DFT starts from a learned potential's guess (PET-MAD or PET-OMat) where that lies near the starting structure, and from the starting structure too where the guess goes far. A few collinear magnetic orders are tried wherever a moment survives, and the relaxation keeps the starting symmetry unless such an order lowers it. All this is at 0 K, for perfectly ordered crystals, without zero-point energy, spin–orbit coupling or a Hubbard U. D3 adds an attraction between pairs of atoms, whose strength goes by their elements and their numbers of neighbours. It is used with Becke–Johnson damping and without its three-body term. D4 has one, but its pair terms differ too, since they depend on charges and have other fitted numbers. In the binding between layers, chains or molecules, that difference outweighed the triples in about half of 38 crystals that we compared. For some elements the pairs' strength can change abruptly with the number of neighbours, which put steps of up to 75 meV per atom in the energies of their measured crystals as we scaled the cells. Such steps turned up with Cr, Mn, Fe, Co, Ni, Ge, Mo, Tc, Ru, Pd, In, Sn, W, Re, Tl and Pb, though seldom with some of them."}, "notes": ["The dispersion term of r²SCAN+D3 can change abruptly with an atom's number of neighbours. As we scaled measured crystals' cells, this put steps of up to 53 meV per atom in the energies of some with Cr. We didn't check this crystal or its elements' references for such a step. One could make its cell and energy wrong."], "caution": "Some of these results are doubtful; see the notes after them.", "values": {"volume_Å3_per_atom": 10.67, "density_g_per_cm3": 4.36, "formation_energy_eV_per_atom": -2.39, "band_gap_eV": 2.41, "least_direct_gap_eV": 2.41, "magnetic_order": "antiferromagnetic", "net_spin_moment_μB_per_formula_unit": 0.0, "largest_atomic_spin_moment_μB": 2.87}, "structure": {"origin_choice": 2, "cell": {"a": 5.673, "b": 9.5, "c": 11.091}, "sites": [["Cr", "16f", 0.125, 0.488, 0.125], ["Si", "8a", 0.125, 0.125, 0.125], ["O", "32h", 0.0437, 0.2685, 0.4509]], "relaxed_in": "r²SCAN+D3", "starting_structure": "a measured one from the Crystallography Open Database", "before_relaxation": {"space_group": "Fddd", "origin_choice": 2, "cell": {"a": 5.701, "b": 9.585, "c": 11.165}, "sites": [["Cr", "16f", 0.125, 0.4815, 0.125], ["Si", "8a", 0.125, 0.125, 0.125], ["O", "32h", 0.0434, 0.2696, 0.4516]]}}, "measured": ["Measured at an unlisted temperature: a = 5.701 Å, b = 9.585 Å and c = 11.165 Å (Miletich et al., Physics and Chemistry of Minerals, 1999; COD 9006641). The relaxed volume is 2.0% smaller. In the measured cell, the relaxed fractional coordinates put every atom within 0.07 Å of its measured place."], "notes_on_the_results": {"notes": ["Relaxed Cr₂SiO₄: space group Fddd, 14 atoms in the primitive cell, 10.67 Å³ per atom, 4.36 g/cm³", "Neighbours: Cr has 6 O (2 at 1.99, 2 at 2.08 and 2 at 2.75 Å) and 1 Cr at 2.60 Å [2 more O at 3.10 Å]. Si has 4 O at 1.63 Å [SiO₄ tetrahedron, angles 103 to 118°]. O has 1 Si at 1.63 Å and 3 Cr (1 at 1.99, 1 at 2.08 and 1 at 2.75 Å). The shortest Cr–Si distance is 3.12 Å and Si–Si 3.92 Å.", "Formation energy: −2.390 eV per atom, from antiferromagnetic bcc Cr (space group Im-3m), Si (space group Fd-3m) and O₂ molecules.", "D3's coefficients for Cr aren't steady in this crystal. As its lengths go from 85% to 102%, their change moves D3's energy by 57 meV per atom, by the program s-dftd3. In our tests of HSE06+D3, crystals in which it moved by over 8 meV per atom typically came out 2% larger in volume than in r²SCAN+rVV10, and others 3% smaller. So this cell and its energy may be false.", "Magnetism: antiferromagnetic, with no net moment. Spins are opposed in all of the Cr–Cr pairs at 2.60 Å and in all at 3.12 Å. The spins form alternating (011) layers, 1.6 to 2.0 Å apart. The moments within atomic spheres, whose radii are about 0.4 of each atom's shortest bond and so grow with it, are Cr ±2.87 μB.", "This is the lowest state found from 19 collinear starts. On one structure close to the final one, rougher runs with fewer k-points give the states these energies in meV per Cr, by the share of Cr–Cr pairs that are opposed: this order (all at 2.60 Å and all at 3.12 Å), −406; all at 2.60 Å and 3/4 at 3.12 Å, −401; all at 2.60 Å and none at 3.12 Å, −400; all at 2.60 Å and 1/4 at 3.12 Å, −398; parallel, 0. With each relaxed and with the full k-points, this state lies 234 meV per Cr below parallel spins. The list leaves out further states, from −396 up.", "Band gap (r²SCAN+D3): 2.41 eV, direct, at Γ."], "on_the_method": {"caveats": ["D3's coefficients for Cr aren't steady in this crystal. As its lengths go from 85% to 102%, their change moves D3's energy by 57 meV per atom, by the program s-dftd3. In our tests of HSE06+D3, crystals in which it moved by over 8 meV per atom typically came out 2% larger in volume than in r²SCAN+rVV10, and others 3% smaller. So this cell and its energy may be false.", "D3's coefficients change steeply with this crystal's size, which may have given it a false cell, energy, modulus or magnetic order."]}}, "run_times": {"this_calculation": ["r²SCAN+D3 single point, 20 runs (spin-polarised): from 6 s (14 atoms, 45 k-points, light settings) to 21 s (14 atoms, 240 k-points) on 4 vCPUs (AMD EPYC), summing to 3.8 min.", "r²SCAN+D3 single point, 6 runs (spin-polarised): from 6 s (28 atoms, 64 k-points, light settings) to 20 s (14 atoms, 256 k-points) on 16 vCPUs, summing to 76 s.", "r²SCAN+D3 relaxation, 6 runs (spin-polarised): from 9 s (28 atoms, 32 k-points, 5 steps) to 17 s (28 atoms, 32 k-points, 9 steps) on 16 vCPUs, summing to 69 s.", "r²SCAN+D3 relaxation (28 atoms, 32 k-points, spin-polarised, 11 steps): 2.2 min on 16 vCPUs (Intel Xeon).", "r²SCAN+D3 single point with band energies, 2 runs (14 atoms, 240 k-points, spin-polarised): 8 s (bands at 11 k-points) and 18 s (bands at 71 k-points) on 16 vCPUs (AMD EPYC).", "s-dftd3, D3 dispersion energies at several volumes (14 atoms): 1 s on 4 vCPUs (Intel Xeon).", "Together these used 96 vCPU-minutes."]}}